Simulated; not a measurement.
{"formula": "CaZnCo2F8", "space_group": "Cmmm", "property": "effective masses", "method": {"name": "r²SCAN+U without spin–orbit coupling or phonons, as the bare bands' conductivity masses, averaged over each edge's carriers at 300 K", "program": "The DFT code and BoltzTraP2 26.3.1"}, "notes": ["A carrier's mass is the harmonic mean over directions.", "The distance to the next band is the least at one k-point, among the states within 0.1 eV of the edge.", "The masses are averaged over magnetic domains.", "The moments are held in their order, which a real crystal may have lost at 300 K. Another order, even of nearly the same energy, can halve or double a heavy mass.", "Values are capped at 50 mₑ. A heavier mass is only rough, and the interpolation's noise can make it far too light.", "These masses can depend strongly on the U, and with the same U two codes differed by a quarter in one of our tests. Real carriers in such a crystal may hop as small polarons, which are left out.", "The remaining notes are on the crystal's structure and ground state.", "In our tests on five chlorides and bromides, the gap in r²SCAN with a U was up to 1.5 eV too narrow. We have tested no fluoride, whose gap may be several eV too narrow.", "r²SCAN+U can choose the wrong magnetic order, or give one to a crystal that really has none."], "caution": "Some of these results are doubtful; see the notes after them.", "values": {"electron_mass_mₑ": "over 50", "electron_masses_by_direction_mₑ": {"along a": "over 50", "along b": "over 50", "along c": "over 50"}, "electron_density_of_states_mass_mₑ": 32, "effective_density_of_conduction_states_at_300_K_per_cm3": 4.6e+21, "distance_to_the_next_conduction_band_of_its_spin_eV": 0.08, "hole_mass_mₑ": "over 50", "hole_masses_by_direction_mₑ": {"along a": 45, "along b": "over 50", "along c": "over 50"}, "hole_density_of_states_mass_mₑ": 20, "effective_density_of_valence_states_at_300_K_per_cm3": 2.3e+21, "distance_to_the_next_valence_band_of_its_spin_eV": 0.0}, "structure": {"cell": {"a": 6.764, "b": 6.857, "c": 6.523}, "sites": [["Ca", "2a", 0, 0, 0], ["Zn", "2d", 0, 0, 0.5], ["Co", "4l", 0, 0.5, 0.2588], ["F", "4i", 0, 0.3212, 0], ["F", "4j", 0, 0.3027, 0.5], ["F", "8o", 0.2025, 0, 0.2707]], "relaxed_in": "r²SCAN+U (U = 2.3 eV on Co)", "starting_structure": "a calculated one from the Alexandria database"}, "ground_state": {"method": "r²SCAN+U", "program": "dft", "energy_above_hull_meV_per_atom": 37, "magnetic_order": "antiferromagnetic"}, "notes_on_the_results": {"notes": ["Electrons: 350 mₑ along a, 380 along b and 1700 along c, with a harmonic mean of 500. Their density-of-states mass, with all bands and valleys, is 32.2 mₑ. At the edge's own wavevector, the next band of its spin lies 0.11 eV higher. Among the states within 0.1 eV of the edge, that vertical distance falls to about 0.08 eV.", "Holes: 44.9 mₑ along a, 69 along b and 74 along c, with a harmonic mean of 60. Their density-of-states mass, with all bands and valleys, is 20.1 mₑ. At the edge's own wavevector, the next band of its spin lies 0.08 eV lower. Among the states within 0.1 eV of the edge, that vertical distance falls to zero.", "HSE06 puts a band edge in another valley, so the masses may differ from these.", "The magnetic cell is twice as large as the crystal's primitive cell. That folds the bands, so the next band can be the same one, brought from another wavevector.", "A check of the slopes at some points suggests that the interpolation makes the holes about 10% too heavy."], "on_the_method": {"known_error": "We have no test on magnets or on bands as narrow as its electrons' and holes', whose masses depend strongly on the functional and the U, and whose real carriers often hop as small polarons."}}, "run_times": {"this_property": ["r²SCAN+U single point with band energies, 5 runs (24 atoms, 128 k-points, spin-polarised): from 19 s (bands at 5 k-points) to 77 s (bands at 320 k-points) on 16 vCPUs (AMD EPYC), summing to 3.9 min.", "BoltzTraP2, band interpolation and Boltzmann transport (24 atoms, 14 bands, 110 irreducible k-points): 7 s on 4 vCPUs (AMD EPYC).", "Together these used 62 vCPU-minutes."]}}